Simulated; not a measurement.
{"formula": "RbTeSe", "space_group": "C2", "property": "band gap", "method": {"name": "HSE06, without phonons or spin–orbit coupling, but for the values that name the coupling", "program": "dft", "known_error": "In our tests on 150 semiconductors to which it gave 1 to 4 eV, HSE06 missed the measured gap by 0.3 eV on average, and was up to about 1 eV too narrow in ionic ones."}, "notes": ["The change that spin–orbit coupling makes to the gap is from HSE06 made self-consistent with it.", "In our tests on 16 gaps under 4 eV, HSE06 with the coupling was 0.2 eV narrower than measured on average, and it can be 1 eV narrower in an ionic crystal.", "Coordinates of k are in the reciprocal axes of the conventional cell."], "values": {"band_gap_eV": 1.24, "gap_type": "direct", "valence_top_at": "zone-boundary point k = (1, 0, −0.5)", "conduction_bottom_at": "zone-boundary point k = (1, 0, −0.5)", "least_direct_gap_eV": 1.24, "band_gap_with_spin_orbit_eV": 1.16, "gap_type_with_spin_orbit": "indirect", "least_direct_gap_with_spin_orbit_eV": 1.19}, "structure": {"cell": {"a": 8.397, "b": 7.547, "c": 7.651, "beta": 106.96}, "sites": [["Rb", "2a", 0, 0, 0], ["Rb", "2b", 0, 0.157, 0.5], ["Te", "4c", 0.0613, 0.5259, 0.1898], ["Se", "4c", 0.2131, 0.7881, 0.7191]], "relaxed_in": "r²SCAN+rVV10", "starting_structure": "a calculated one from the Alexandria database"}, "ground_state": {"method": "r²SCAN+rVV10", "program": "dft", "energy_above_hull_meV_per_atom": 73, "band_gap_eV": 0.77, "band_gap_with_spin_orbit_eV": 0.73, "magnetic_order": "none"}, "notes_on_the_results": {"notes": ["The remaining notes are on the crystal's structure and ground state.", "The crystal's relaxation began in space group P1 with 6 atoms in the primitive cell, and ended within 0.03 Å of the higher symmetry of space group C2."]}, "run_times": {"this_property": ["HSE06 single point with band energies (6 atoms, 75 k-points, bands at 7 k-points): 31 s on 16 vCPUs (Intel Xeon).", "HSE06 single point with band energies (6 atoms, 18 k-points, bands at 3 k-points): 18 s on 16 vCPUs (Intel Xeon).", "HSE06+SOC single point with band energies (6 atoms, 18 k-points, bands at 3 k-points): 1.8 min on 16 vCPUs (Intel Xeon).", "Together these used 42 vCPU-minutes."]}}